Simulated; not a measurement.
{"material": "amorphous Hf₀.₅Y₀.₅O₁.₅N₀.₁₇ on 4H-SiC", "family": "amorphous insulators on GaN and silicon carbide", "design": {"channel": "4H-SiC", "host": "Y", "guest": "Hf", "share": 0.5, "nitrogen": 0.1}, "what": "one cell of amorphous Hf₀.₅Y₀.₅O₁.₅N₀.₁₇", "formula": "Hf18Y18N6O54", "method": "Quenched from the melt with the learned potential PET-MAD, which also gave the vibrations, and relaxed with its cell in r²SCAN (our DFT code). The gap with vibrations is from one snapshot, so its difference from the gap at rest is noisy. A gap is at Γ. It passes over one filled level for every 20 anions, and up to as many empty ones that are spread over fewer than ten atoms. The optical permittivity is from r²SCAN in VASP.", "check_against_measurements": {"summary": "Barriers for holes were compared with 18 photoemission values from three groups, mostly of simple oxides on GaN. A change of insulator within one group's values was 0.63 eV off, against 1.03 eV for predicting no change, but among the metal oxides alone it was hardly better than predicting no change. Barriers for electrons failed the same check (1.6 eV off, no better than no change), and oxynitrides, the interface's own dipole and the other properties are unchecked.", "properties": {"barrier for holes": {"bar": "missed, with an error in a change of 0.63 eV, where 0.5 was allowed and predicting no change gives 1.03", "least_change_taken_as_resolved": "0.65 eV"}}, "failed": {"barrier for electrons": "an error in a change of 1.63 eV, against a bar of 0.50 and 1.60 for predicting no change"}}, "known_limit": "Against 12 measured cases on GaN and SiC, ten of this method's conduction edges were within about 0.8 eV, as often high as low. MgO's was about 3 eV too low, and that of an oxide of Al and Ti 1.5 eV too high. So a change in the barrier for electrons between insulators was no better than predicting none.", "caveats": ["By our own rule, a cell is partly crystallised if its cations' strongest Bragg peak is over half a perfect crystal's. Glassy ones have 0.15 to 0.4 of it, and some lie between.", "The hybrid's gaps of these glasses can miss those of real films by about 2 eV either way. Silica's is 9.9 eV against a measured 8.9 (Afanas'ev and Stesmans, 2000), and MgO's barriers on GaN are 2.3 eV for holes and 0.1 for electrons, against a measured 1.2 and 2.8 (Supardan and colleagues, 2019)."], "quench_ps": 13.8, "partly_crystallised": false, "density_g_cm3": 7.045, "optical_permittivity_zz": 4.199, "gap_ev": {"r2scan": 3.72, "hse06": 4.614, "dielectric_dependent_pbe0": 5.258, "dielectric_dependent_pbe0_with_vibrations": 5.061}, "cations": {"Hf": {"anions_around": 5.889, "median_bond_angstrom": 2.093}, "Y": {"anions_around": 6.611, "median_bond_angstrom": 2.32}}, "largest_force_left_ev_angstrom": 0.022, "structure_from_learned_potential": {"lattice_angstrom": [[11.153, 0.0, 0.0], [0.0, 11.153, 0.0], [0.0, 0.0, 11.153]], "sites_fractional": [["O", 0.3912, 0.2696, 0.9993], ["Hf", 0.0696, 0.5793, 0.2864], ["O", 0.4198, 0.521, 0.0073], ["O", 0.8908, 0.3298, 0.5212], ["Hf", 0.4644, 0.7472, 0.5419], ["O", 0.5623, 0.3869, 0.4801], ["O", 0.7506, 0.8366, 0.3866], ["Y", 0.533, 0.3783, 0.0841], ["O", 0.5991, 0.6954, 0.6381], ["O", 0.5753, 0.0499, 0.8231], ["O", 0.0107, 0.0745, 0.7334], ["O", 0.9332, 0.5827, 0.9774], ["O", 0.3923, 0.609, 0.4521], ["Y", 0.1272, 0.0379, 0.2859], ["Hf", 0.6037, 0.9061, 0.2663], ["Hf", 0.1452, 0.8544, 0.5411], ["O", 0.5032, 0.7779, 0.349], ["O", 0.7364, 0.851, 0.9342], ["Y", 0.8932, 0.7479, 0.0997], ["Y", 0.8866, 0.9686, 0.8323], ["N", 0.9853, 0.9297, 0.47], ["O", 0.7415, 0.0773, 0.4613], ["Y", 0.1764, 0.8517, 0.0354], ["Hf", 0.7703, 0.2053, 0.1043], ["Hf", 0.3541, 0.0417, 0.4792], ["N", 0.7208, 0.3498, 0.0004], ["O", 0.9744, 0.9137, 0.2038], ["O", 0.7333, 0.2914, 0.2618], ["O", 0.6624, 0.6069, 0.9314], ["N", 0.8978, 0.5846, 0.2485], ["O", 0.3193, 0.3888, 0.4713], ["O", 0.249, 0.9881, 0.1433], ["Y", 0.919, 0.1344, 0.5678], ["Hf", 0.8643, 0.9783, 0.3372], ["O", 0.4917, 0.0468, 0.3137], ["Y", 0.9162, 0.3353, 0.3238], ["O", 0.0296, 0.7879, 0.6702], ["O", 0.2558, 0.905, 0.384], ["Y", 0.6783, 0.24, 0.8273], ["Y", 0.8645, 0.7819, 0.5589], ["O", 0.1303, 0.447, 0.1593], ["O", 0.2143, 0.6811, 0.9085], ["O", 0.2522, 0.1636, 0.3833], ["O", 0.1877, 0.4449, 0.9397], ["Y", 0.6313, 0.0227, 0.6291], ["Y", 0.7269, 0.6337, 0.3244], ["N", 0.229, 0.0024, 0.5956], ["N", 0.3015, 0.7416, 0.6355], ["Y", 0.3116, 0.7356, 0.2974], ["Hf", 0.6779, 0.7351, 0.7958], ["Y", 0.2245, 0.5451, 0.5647], ["O", 0.0929, 0.4224, 0.3846], ["O", 0.5855, 0.1539, 0.0704], ["Y", 0.0309, 0.6615, 0.8206], ["O", 0.1419, 0.6836, 0.4226], ["Hf", 0.8807, 0.4772, 0.6227], ["Y", 0.6006, 0.2067, 0.3789], ["O", 0.3345, 0.465, 0.7066], ["Hf", 0.103, 0.3071, 0.0446], ["O", 0.2689, 0.9207, 0.8694], ["Hf", 0.6286, 0.9939, 0.9791], ["Hf", 0.336, 0.7702, 0.8103], ["O", 0.1887, 0.2169, 0.172], ["O", 0.8228, 0.5954, 0.5023], ["Y", 0.3904, 0.1268, 0.144], ["Hf", 0.243, 0.333, 0.3086], ["O", 0.9975, 0.8346, 0.9394], ["Hf", 0.2551, 0.5661, 0.0637], ["Hf", 0.4344, 0.3302, 0.6142], ["Hf", 0.3193, 0.3442, 0.8542], ["O", 0.5062, 0.772, 0.8656], ["O", 0.8016, 0.394, 0.7637], ["O", 0.7882, 0.0923, 0.9564], ["O", 0.3452, 0.7316, 0.1024], ["Hf", 0.4626, 0.4698, 0.3524], ["O", 0.7605, 0.8762, 0.6963], ["O", 0.5747, 0.5372, 0.2266], ["Y", 0.1993, 0.0801, 0.7712], ["O", 0.5152, 0.3305, 0.7749], ["N", 0.4305, 0.3121, 0.2576], ["O", 0.8298, 0.6319, 0.7551], ["O", 0.3051, 0.5328, 0.2525], ["Hf", 0.7942, 0.4934, 0.9149], ["O", 0.0453, 0.5225, 0.6675], ["O", 0.699, 0.7573, 0.1705], ["O", 0.7764, 0.1327, 0.6989], ["O", 0.9428, 0.2655, 0.1136], ["O", 0.7356, 0.0272, 0.2056], ["O", 0.9586, 0.1448, 0.3474], ["O", 0.483, 0.9236, 0.5469], ["Y", 0.5366, 0.6959, 0.0606], ["O", 0.4888, 0.1624, 0.5465], ["O", 0.3087, 0.2319, 0.7107], ["O", 0.1717, 0.222, 0.9064], ["O", 0.5238, 0.9082, 0.1022], ["O", 0.1246, 0.6936, 0.1539]]}, "structure_after_r2scan": {"lattice_angstrom": [[10.9, 0.572, 0.115], [0.572, 11.177, 0.361], [0.115, 0.361, 11.188]], "sites_fractional": [["O", 0.3796, 0.2805, 0.0012], ["Hf", 0.064, 0.5766, 0.2835], ["O", 0.4382, 0.5359, 0.0215], ["O", 0.8839, 0.3318, 0.5102], ["Hf", 0.453, 0.7429, 0.5566], ["O", 0.5548, 0.3816, 0.4703], ["O", 0.7708, 0.8358, 0.3755], ["Y", 0.5345, 0.3637, 0.0835], ["O", 0.5816, 0.6701, 0.6598], ["O", 0.5825, 0.0522, 0.8217], ["O", 0.0373, 0.034, 0.6921], ["O", 0.9638, 0.5064, 0.9721], ["O", 0.391, 0.6224, 0.4565], ["Y", 0.1323, 0.0476, 0.303], ["Hf", 0.6102, 0.9096, 0.2654], ["Hf", 0.1425, 0.8934, 0.5931], ["O", 0.5154, 0.7805, 0.3496], ["O", 0.7382, 0.8421, 0.9196], ["Y", 0.8696, 0.6964, 0.0681], ["Y", 0.8931, 0.9317, 0.8039], ["N", 0.9963, 0.9397, 0.4697], ["O", 0.7396, 0.0775, 0.4571], ["Y", 0.1413, 0.8644, 0.0572], ["Hf", 0.787, 0.1942, 0.0947], ["Hf", 0.3643, 0.038, 0.5069], ["N", 0.7198, 0.3345, 0.9814], ["O", 0.0013, 0.946, 0.1978], ["O", 0.714, 0.2884, 0.2354], ["O", 0.7001, 0.6128, 0.9568], ["N", 0.8863, 0.562, 0.2409], ["O", 0.3052, 0.402, 0.4676], ["O", 0.2616, 0.9579, 0.1842], ["Y", 0.9113, 0.1331, 0.546], ["Hf", 0.8735, 0.9811, 0.328], ["O", 0.4853, 0.0501, 0.3147], ["Y", 0.8928, 0.3504, 0.3072], ["O", 0.024, 0.7878, 0.688], ["O", 0.2606, 0.9089, 0.4353], ["Y", 0.6868, 0.2301, 0.8182], ["Y", 0.9013, 0.762, 0.5348], ["O", 0.1682, 0.4485, 0.1595], ["O", 0.2255, 0.7137, 0.9119], ["O", 0.2371, 0.1617, 0.4176], ["O", 0.1999, 0.482, 0.9295], ["Y", 0.6384, 0.0164, 0.6271], ["Y", 0.7145, 0.639, 0.3317], ["N", 0.2876, 0.9817, 0.6625], ["N", 0.2864, 0.7423, 0.6532], ["Y", 0.3214, 0.7738, 0.2958], ["Hf", 0.6793, 0.726, 0.7909], ["Y", 0.2176, 0.5673, 0.5585], ["O", 0.075, 0.4076, 0.3658], ["O", 0.5875, 0.1557, 0.0589], ["Y", 0.0677, 0.6341, 0.8288], ["O", 0.0777, 0.6724, 0.4287], ["Hf", 0.8871, 0.4685, 0.618], ["Y", 0.5899, 0.2064, 0.3667], ["O", 0.3314, 0.4708, 0.6962], ["Hf", 0.0978, 0.3456, 0.0438], ["O", 0.2346, 0.9582, 0.9072], ["Hf", 0.6424, 0.9944, 0.9778], ["Hf", 0.3264, 0.8249, 0.8116], ["O", 0.1912, 0.2128, 0.1789], ["O", 0.8121, 0.5959, 0.505], ["Y", 0.3883, 0.1118, 0.1327], ["Hf", 0.2392, 0.3185, 0.3159], ["O", 0.9843, 0.7986, 0.936], ["Hf", 0.265, 0.586, 0.066], ["Hf", 0.4298, 0.3326, 0.6062], ["Hf", 0.3161, 0.3528, 0.845], ["O", 0.5001, 0.7836, 0.866], ["O", 0.8163, 0.3701, 0.7551], ["O", 0.8053, 0.0764, 0.9523], ["O", 0.3364, 0.7459, 0.1047], ["Hf", 0.4445, 0.4811, 0.3446], ["O", 0.7627, 0.8486, 0.6794], ["O", 0.5689, 0.5514, 0.2354], ["Y", 0.1851, 0.1096, 0.7807], ["O", 0.5114, 0.3225, 0.7671], ["N", 0.4242, 0.3213, 0.2591], ["O", 0.8296, 0.6041, 0.7588], ["O", 0.2862, 0.5789, 0.2646], ["Hf", 0.8079, 0.4685, 0.9031], ["O", 0.0486, 0.518, 0.6618], ["O", 0.6975, 0.762, 0.1665], ["O", 0.7902, 0.1044, 0.697], ["O", 0.9441, 0.2797, 0.1091], ["O", 0.7365, 0.0279, 0.2013], ["O", 0.941, 0.1509, 0.3349], ["O", 0.5092, 0.9097, 0.5435], ["Y", 0.5354, 0.7008, 0.0628], ["O", 0.488, 0.159, 0.5471], ["O", 0.3001, 0.243, 0.707], ["O", 0.1552, 0.2601, 0.9016], ["O", 0.5205, 0.9271, 0.1024], ["O", 0.0888, 0.6854, 0.1324]]}, "run_times": ["r²SCAN and HSE06 on the channel's crystal in our DFT code (8 atoms): 8 s on 16 vCPUs (Intel Xeon).", "melt, quench and vibrations of the glass with PET-MAD, 6 runs (96 atoms): 2,187 to 2,296 s each on 4 vCPUs (AMD EPYC).", "r²SCAN relaxation of the glass in our DFT code, 6 runs (96 atoms): 299 to 790 s each on 16 vCPUs (AMD EPYC).", "levels of the glass in our DFT code, once with HSE06 and twice with dielectric-dependent PBE0, 6 runs (96 atoms): 404 to 632 s each on 16 vCPUs (AMD EPYC, Intel Xeon).", "melt and quench of the insulator on the channel with PET-MAD, 10 runs (270 atoms): 1,047 to 4,029 s each on 16 vCPUs (AMD EPYC).", "r²SCAN relaxation of the stack in our DFT code, 10 runs (366 atoms): 228 to 447 s each on 16 vCPUs (AMD EPYC, Intel Xeon)."]}